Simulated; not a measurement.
{"title": "Selective deposition: H₂ [hydrogen] on what RuCpEt(CO)₂ [dicarbonyl(cyclopentadienyl)(ethyl)ruthenium] leaves on Cu₂O(100) with 5.6 bridging OH per nm² (a model of copper's native oxide)", "notation": "A star marks what is bound to the surface. Cp is cyclopentadienyl, Et is ethyl and CO is carbonyl. Where an atom is called the face's, it may be the fragment's.", "series": [{"series": "Selective deposition: H₂ [hydrogen] on what RuCpEt(CO)₂ [dicarbonyl(cyclopentadienyl)(ethyl)ruthenium] leaves on each surface", "what_changes": "the surface"}, {"series": "Selective deposition: H₂ [hydrogen] on what each precursor leaves on Cu₂O(100) with 5.6 bridging OH per nm² (a model of copper's native oxide)", "what_changes": "the precursor"}, {"series": "Selective deposition: each co-reactant on what RuCpEt(CO)₂ [dicarbonyl(cyclopentadienyl)(ethyl)ruthenium] leaves on Cu₂O(100) with 5.6 bridging OH per nm² (a model of copper's native oxide)", "what_changes": "the co-reactant"}], "method": {"slab": "The slab was cut from the bulk crystal, with 4 planes of Cu, and an H on each outer O of both sides, so that every Cu is Cu(I) with two bonds. The whole slab was relaxed, and its lower half then held. Three anneals of 1.5 ps from 550 K in r²SCAN+rVV10 found no lower form. It carries the product of the fastest first reaction that was found, O–H* + RuCpEt(CO)₂ → O–RuEt(CO)₂* + CpH. For this record DFT relaxed all but the 56 held atoms of the slab's 131 (Cu₆₄RuC₄H₂₀O₄₂), in a periodic cell of 11.96 by 11.96 Å at 90° (1.43 nm²) that is 27.5 Å high.", "dft": "Plane-wave PAW DFT, with a cutoff of 540 eV (around which the plane waves fade out), the Γ point alone, Gaussian smearing of 0.01 eV and a dipole correction. Each gas is one molecule in a box, at the same cutoff. Structures were converged on r²SCAN+rVV10's own forces, to 0.03 eV/Å unless a doubt says otherwise, by our optimiser, in which a learned potential only chooses the next point. Each energy is then a single point with a search for lower electronic states, magnetic ones included. The values in HSE06-D3(BJ), optB88-vdW and rev-vdW-DF2 are such single points on r²SCAN+rVV10's structures, and not those methods' own minima or saddles. ωB97M-V was run only where r²SCAN+rVV10 gives the slab a gap of over 1.2 eV in all the states concerned.", "search_for_poses": "The bound state is the lowest unreacted one that the searches for reactions met, so only places near the reacting sites were tried.", "search_for_reactions": "The sorts of reaction were chosen by rule, from the molecule's groups and the face's sites. Each was searched with the potential PET-MAD (PET-MAD-S 1.6, learned from r²SCAN without spin), with D3(BJ) added, from many docked starts at a few sites of each kind, by climbing from half-made bonds and by driving them. A second search with a learned potential proposed further paths. DFT followed the likeliest paths of the likeliest sorts, going by their tops and by how firmly their products are held. A product is its own path's, and a lower one may lie at another site. A saddle has a negative curvature in DFT, and was followed down on both sides. No barrier was searched for between the gas, the bound state and a path's own start. A lower path, or another reaction altogether, may exist.", "warnings": "The optimiser's points go through the program's interface for dynamics, which can warn of a trajectory's energy whenever the search jumps to an unrelated structure. A real change of electronic state at a given structure shows against its single point, and is then listed as a doubt.", "states": "All of these are r²SCAN+rVV10's, unless a key names another method. An atom's number is its place in the cell, and a bonded neighbour is any atom within about 1.3 times the sum of the covalent radii, which at a saddle can be a mere contact. Energies count from the surface before the step, with any arriving gas far away. An imaginary wavenumber is from DFT's curvature along a direction that the optimiser's model gave, so its size is a lower limit. Atoms' moments are Hirshfeld's. A slab's gap and edges are those of the whole thin slab at its k-points, surface states and underside included, so they aren't the material's own. Where a molecule has no bound empty level, its LUMO is a state of its box. The dipole is the whole cell's, and is positive where its positive end is on top. Lists of vibrations hold the other atoms still, and so can give a smaller imaginary one. Positions are those of the molecule and the atoms that hold it, with the vacuum along +z."}, "known_errors": ["This method's transition states missed our check against measurements: r²SCAN+rVV10 put 18 of 19, mostly of small molecules on silicon and metals, lower against the gas than experiments do, and was off by 0.38 eV on average (76% of their mean size, or 3.7 decades in a rate at 250 °C), and rev-vdW-DF2 by 0.30 eV (59%). A second check judged r²SCAN+rVV10's mean errors by pass marks that we fixed beforehand. Its measurements are mostly of small molecules, and its desorptions mostly of weakly bound ones, near 200 K. The 55 free-energy barriers to desorption from metals were 22% off, mostly too high, which passes, but is no better than guessing one value for all (rev-vdW-DF2 was 30% off, mostly too low, and misses). Without Au and Ag r²SCAN+rVV10's error is 32%, which would miss. The 31 on bare oxides and graphite were 18% off, which passes (rev-vdW-DF2 was 29% off, and misses). The 20 prefactors of desorption were 1.5 decades off, mostly too high, which only just passes, but is no better than guessing one value for all. The 16 free-energy barriers to a first reaction on metals were 26% off, mostly too low, which misses (rev-vdW-DF2 was 26% off, mostly too low, and misses). The 14 free-energy barriers to a layer's decomposition on metals were 51% off, mostly too high, which misses, and is no better than guessing one value for all (rev-vdW-DF2 was 50% off, and misses). The worst was four times too high, in a perfect layer that left its fragments no free site, and 3 more layers gave no value. The 10 chances that a precursor reacts at a collision were 4.2 decades off, too high in 8, which misses, and is no better than guessing one value for all (rev-vdW-DF2 was 4.0 decades off, too high in 8, and misses). About half of those references are our estimates from the dose that saturates a face, whereas the calculation is for its best site. The 12 chances that H₂ or CH₄ reacts at a collision with a metal were 1.6 decades off, too high in 12, which passes (rev-vdW-DF2 was 1.0 decades off, too high in 10, and passes). The 43 full layers' densities were 27% off, which misses. On metals the outcome was right for 42 of 43 molecules that react on heating, and 18 of 27 that leave whole, which misses. Another 5 of its slowest cases hadn't ended. No rate was checked for a precursor of Mo, Ru or Hf, on a native oxide, or for any precursor on a layer.", "In r²SCAN+rVV10, 39 bound states moved by 0.02 eV on average (1% of the binding), and by 0.2 eV at most. The tops of 34 fastest reactions moved by 0.11 eV (11% of the barrier): four were lower by 0.1 to 0.5 eV, and three were higher, the worst by 0.8 and 1.2 eV. Once a slower reaction's top fell by 0.5 eV, which made it the fastest. Both searches share their potentials and their rules for sites, so they can miss the same path.", "Outside the rates, energies are electronic ones, extrapolated to no smearing, with no zero-point, thermal or entropy terms and no spin–orbit coupling. They hold for this slab and coverage, and the slab's size wasn't varied for this case.", "The face is one ideal slab, without steps, defects or impurities other than any that its description names, and it carries one such molecule in each cell.", "These are calculated steps on ideal slabs, and no forecast of whether or where a film grows, even where the methods agree. A rule that we built on such steps called 22 of 50 published cases of selective deposition rightly (44%), where always saying “no selectivity” gets 25."], "doubts": ["A real native oxide is disordered, can have Cu(II) at its top, and has the metal beneath it. This slab has none of those, and no Cu that lacks a bond.", "The fragment is taken as given. By r²SCAN+rVV10 at 250 °C and 10 Pa it forms at 10^-5.8 s⁻¹ for each site. That first reaction has doubts of its own."], "binding": {"value": {"quantity": "adsorption energy, which is negative where it binds. With its sign turned it's the barrier to desorption, if none lies in the way of adsorption", "eV": {"r²SCAN+rVV10": -0.09, "HSE06-D3(BJ)": -0.07, "optB88-vdW": -0.08, "rev-vdW-DF2": -0.06}, "agreement": "The slab's 4 methods with dispersion agree on the sign, and span 0.03 eV, about a value near zero."}, "held_by": "no bond or hydrogen bond, going by distances", "shortest_distances_Å": {"its H to the face's Cu": 2.94}, "states": {"the surface alone": {"bonded_neighbours_Å": {"Cu85": "O78 1.84, O101 1.85", "Cu95": "O78 1.84, O103 1.85"}, "bader_charges_e": {"Cu85": 0.6, "Cu95": 0.6}, "gap_eV": {"r²SCAN+rVV10": 1.15, "HSE06-D3(BJ)": 2.38}, "band_edges_from_the_vacuum_eV": {"r²SCAN+rVV10": {"highest_filled": -4.48, "lowest_empty": -3.33}, "HSE06-D3(BJ)": {"highest_filled": -5.13, "lowest_empty": -2.75}}, "dipole_e_Å": -0.25}, "the free molecule": {"bonded_neighbours_Å": {"H132": "H133 0.74", "H133": "H132 0.74"}, "bader_charges_e": {"H132": 0.0, "H133": 0.0}, "homo_lumo_gap_eV": {"r²SCAN+rVV10": 10.91, "HSE06-D3(BJ)": 11.49}}, "the bound molecule": {"bonded_neighbours_Å": {"Cu85": "O78 1.84, O101 1.85", "Cu95": "O78 1.84, O103 1.85, Cu86 2.83", "H132": "H133 0.75", "H133": "H132 0.75"}, "bader_charges_e": {"Cu85": 0.6, "Cu95": 0.6, "H132": -0.01, "H133": 0.0, "sum over the atoms from the gas": -0.01}, "gap_eV": {"r²SCAN+rVV10": 1.15, "HSE06-D3(BJ)": 2.29}, "dipole_e_Å": -0.19}}, "vibrations": {"method": "r²SCAN+rVV10, harmonic, with imaginary wavenumbers written as negative", "moving_atoms": "H2", "zero_point_energy_less_the_reactants_eV": 0.05, "wavenumbers_per_cm": [4318, 361, 174, 169, 109, 100]}, "positions_Å": "O78 -3.04 8.97 12.87; Cu85 -2.99 7.40 13.83; Cu86 -0.13 10.39 13.81; Cu95 -2.96 10.53 13.85; O101 -3.02 6.00 15.04; O103 -3.00 11.93 15.06; H132 -3.51 8.89 17.02; H133 -3.17 8.90 16.36"}, "notes_on_the_binding": ["HSE06-D3(BJ)'s values are less sure, since the program warned of the surface alone (dispersion reference change)."], "reactions": [{"sort": "transfer of its hydrogen to the fragment's Et", "equation": "RuEt(CO)₂* + H₂ → RuH(CO)₂* + C₂H₆", "reacting_bonds": {"where_the_path's_search_began": "at the grafted Ru, with the molecule's hydrogen going straight to the Et", "bonds_to_form": ["H133–C122", "Ru120–H132"], "bonds_to_break": ["H132–H133", "Ru120–C122"]}, "outcome": "One saddle was found on the path. The product has a lower form, which a learned potential found and DFT relaxed, and the way to it wasn't calculated.", "doubts": ["Some of these results are doubtful; see the notes after them."], "values": [{"quantity": "barrier, from the bound molecule to the highest saddle", "eV": {"r²SCAN+rVV10": 1.09, "HSE06-D3(BJ)": 1.06, "optB88-vdW": 1.2, "rev-vdW-DF2": 1.11}, "agreement": "The slab's 4 methods with dispersion span 0.14 eV, or 13% of r²SCAN+rVV10's value."}, {"quantity": "energy of the highest saddle, from the reactants apart", "eV": {"r²SCAN+rVV10": 1.01, "HSE06-D3(BJ)": 0.99, "optB88-vdW": 1.12, "rev-vdW-DF2": 1.05}, "agreement": "The slab's 4 methods with dispersion agree on the sign, and span 0.13 eV, or 13% of r²SCAN+rVV10's value."}, {"quantity": "reaction energy with all the products on the surface, from the reactants apart", "eV": {"r²SCAN+rVV10": -0.01, "HSE06-D3(BJ)": 0.11, "optB88-vdW": 0.29, "rev-vdW-DF2": 0.3}, "agreement": "The slab's 4 methods with dispersion lie on both sides of zero, and span 0.31 eV."}, {"quantity": "reaction energy with the by-product in the gas, from the reactants apart", "eV": {"r²SCAN+rVV10": 0.33, "HSE06-D3(BJ)": 0.47, "optB88-vdW": 0.65, "rev-vdW-DF2": 0.57}, "agreement": "The slab's 4 methods with dispersion agree on the sign, and span 0.32 eV, or 97% of r²SCAN+rVV10's value."}, {"quantity": "the same, with the product in its settled form", "eV": {"r²SCAN+rVV10": -0.49, "HSE06-D3(BJ)": -0.57, "optB88-vdW": -0.36, "rev-vdW-DF2": -0.45}, "agreement": "The slab's 4 methods with dispersion agree on the sign, and span 0.21 eV, or 43% of r²SCAN+rVV10's value."}, {"quantity": "desorption energy of the by-product, which includes the surface's relaxation afterwards, with no barrier searched for", "eV": {"r²SCAN+rVV10": 0.34, "HSE06-D3(BJ)": 0.36, "optB88-vdW": 0.37, "rev-vdW-DF2": 0.27}, "agreement": "The slab's 4 methods with dispersion agree on the sign, and span 0.10 eV, or 29% of r²SCAN+rVV10's value."}], "notes": ["HSE06-D3(BJ)'s values are less sure, since the program warned of the surface before the step (dispersion reference change)."], "states": [{"state": "the path's start", "is": "a minimum", "energy_eV": 0.35, "lengths_Å": {"H133–C122": 2.62, "Ru120–H132": 2.02, "H132–H133": 0.78, "Ru120–C122": 2.13}, "other_bonds_since_the_reactants": "Ru120–H133 formed, and Cu91–Ru120 parted"}, {"state": "the saddle", "is": "a saddle", "energy_eV": 1.01, "lengths_Å": {"H133–C122": 1.46, "Ru120–H132": 1.7, "H132–H133": 1.17, "Ru120–C122": 2.27}, "angles_deg": {"H132–H133–C122": 165, "Ru120–C122–H133": 47, "H133–H132–Ru120": 67, "C122–Ru120–H132": 81}, "imaginary_wavenumber_per_cm": 1037, "bonded_neighbours_Å": {"Ru120": "H133 1.66, H132 1.70, C128 1.85, C130 1.92, C122 2.27, O102 2.06, Cu81 2.91", "C122": "H127 1.09, H126 1.10, C121 1.51, Ru120 2.27", "H132": "Ru120 1.70", "H133": "Ru120 1.66"}, "bader_charges_e": {"Ru120": 0.89, "C122": -0.14, "H132": -0.21, "H133": 0.13}, "gap_eV": {"r²SCAN+rVV10": 0.8, "HSE06-D3(BJ)": 1.7}, "dipole_e_Å": -0.05, "other_bonds_since_the_reactants": "Cu91–Ru120 parted"}, {"state": "the path's end", "is": "a minimum", "energy_eV": -0.01, "lengths_Å": {"H133–C122": 1.09, "Ru120–H132": 1.84, "H132–H133": 3.6, "Ru120–C122": 4.2}, "bonded_neighbours_Å": {"Ru120": "H132 1.84, C128 1.85, C130 1.86, O102 2.08, Cu91 2.64", "C122": "H127 1.09, H126 1.09, H133 1.09, C121 1.52", "H132": "Cu94 1.77, Cu81 1.77, Ru120 1.84", "H133": "C122 1.09"}, "bader_charges_e": {"Ru120": 0.71, "C122": 0.05, "H132": -0.34, "H133": -0.02}, "moments_muB": {"cell": 0.0, "Ru120": 0.52, "Cu94": -0.27, "Cu91": 0.27, "Cu81": -0.19}, "gap_eV": {"r²SCAN+rVV10": 0.33, "HSE06-D3(BJ)": 1.19}, "dipole_e_Å": -0.44, "other_bonds_since_the_reactants": "Cu81–H132 and Cu94–H132 formed"}, {"state": "the surface after the step", "is": "a minimum", "lengths_Å": {"Ru120–H132": 1.84}, "bonded_neighbours_Å": {"Ru120": "H132 1.84, C128 1.85, C130 1.86, O102 2.08, Cu91 2.64", "H132": "Cu94 1.76, Cu81 1.77, Ru120 1.84"}, "bader_charges_e": {"Ru120": 0.71, "H132": -0.34}, "moments_muB": {"cell": 0.0, "Ru120": 0.53, "Cu94": -0.28, "Cu91": 0.27, "Cu81": -0.19}, "gap_eV": {"r²SCAN+rVV10": 0.34, "HSE06-D3(BJ)": 1.2}, "band_edges_from_the_vacuum_eV": {"r²SCAN+rVV10": {"highest_filled": -4.76, "lowest_empty": -4.42}, "HSE06-D3(BJ)": {"highest_filled": -5.33, "lowest_empty": -4.13}}, "dipole_e_Å": -0.48, "other_bonds_since_the_reactants": "Cu81–H132 and Cu94–H132 formed"}, {"state": "the leaving gas", "is": "a molecule of C₂H₆", "lengths_Å": {"H133–C122": 1.09}, "bonded_neighbours_Å": {"C122": "H133 1.09, H126 1.09, H127 1.09, C121 1.52", "H133": "C122 1.09"}, "bader_charges_e": {"C122": 0.06, "H133": -0.02}, "homo_lumo_gap_eV": {"r²SCAN+rVV10": 8.37, "HSE06-D3(BJ)": 8.78}}, {"state": "the settled product", "bonded_neighbours_Å": {"Ru120": "H132 1.57, C130 1.81, C128 1.86, O102 2.01, Cu81 2.84, Cu91 2.86", "H132": "Ru120 1.57"}, "bader_charges_e": {"Ru120": 0.78, "H132": -0.08}, "gap_eV": {"r²SCAN+rVV10": 1.15, "HSE06-D3(BJ)": 2.34}, "dipole_e_Å": -0.37}], "vibrations_at_its_top": {"method": "r²SCAN+rVV10, harmonic, with imaginary wavenumbers written as negative", "moving_atoms": "C2H7", "zero_point_energy_less_the_reactants_eV": 0.12, "wavenumbers_per_cm": [3130, 3088, 3071, 3000, 2998, 2041, 1755, 1488, 1471, 1458, 1399, 1264, 1215, 1075, 999, 976, 882, 731, 717, 645, 434, 255, 238, 136, 103, 47, -1036]}, "positions_Å": {"the saddle": "Cu81 2.95 7.39 14.08; O102 -0.06 9.04 14.80; Ru120 1.12 8.12 16.21; C121 -0.89 10.22 17.39; C122 -0.13 9.01 17.89; H123 -1.35 10.74 18.23; H124 -1.68 9.93 16.69; H125 -0.23 10.91 16.87; H126 -0.79 8.37 18.50; H127 0.70 9.25 18.54; C128 2.05 6.98 17.34; C130 2.55 9.37 16.52; H132 -0.17 7.01 16.21; H133 -0.28 7.83 17.04", "the surface after the step": "Cu81 2.97 7.36 14.06; Cu91 2.84 10.37 14.07; Cu94 -0.22 7.57 13.91; O102 -0.66 9.06 14.87; Ru120 1.25 9.05 15.71; C128 2.79 8.63 16.64; C130 1.03 10.58 16.75; H132 1.34 7.50 14.73"}, "notes_on_the_results": {"doubts": ["The path's start lies 0.44 eV above the adsorbed complex. No path up to it was converged, so a higher saddle may lie there.", "A lower electronic state turned up at the path's end, and was relaxed there. The path itself was followed in a higher one.", "The program warned of the electronic state or energy of the path's end (changed order)."]}}], "rates": {"about": "Rates are by transition-state theory, from each named method's energies on r²SCAN+rVV10's structures, with a value for each temperature. The spread is the range of the methods' logarithms. rev-vdW-DF2 and optB88-vdW are close kin, so their agreement shows little. Gases are ideal, with their translation, rigid rotation, symmetry number and spin. Calculated vibrations are r²SCAN+rVV10's harmonic ones, of the whole molecule and of the surface's light atoms that it engages. A small imaginary one counts as real, and any under 50 cm⁻¹ is raised to that. Every site is taken to cover 0.2 nm², to match the calculated one, to ignore its neighbours and to trap each molecule that strikes it while it's empty. Desorption follows from that by detailed balance. “At once” marks a constant over kT/h, about 10¹³ s⁻¹, where this theory fails and no spread is given. A reaction's rate is how fast an unreacted site is converted for good, if that were its only reaction. A product can fall back until its by-product leaves, or until a further step uses it up, which is assumed to take a second. Only the time that a site spends unreacted is counted, so a rate can exceed that step's. The rate includes the wait for a molecule, so it can't exceed the collisions, and methods that all reach that limit may still differ on the barrier. Tunnelling, other conformers and a weakly bound molecule's free gliding are left out, so the spread isn't the whole error. These are single steps on an ideal face, and not rates of growth.", "celsius": [150, 250, 350, 450], "gas_pressure_Pa": 10, "log10_collisions_with_a_site_per_second": [5.3, 5.2, 5.2, 5.1], "the_whole_molecule": {"vibrations": "calculated", "entropy_of_adsorption_J_per_mol_K_at_250_C_and_1_bar": -71, "desorption": {"log10_prefactor_per_second_at_250_C": 12.7, "log10_rate_constant_per_second": {"r²SCAN+rVV10": [12.7, 12.7, 12.7, 12.7], "rev-vdW-DF2": ["at once", 13.0, 13.0, 12.9], "optB88-vdW": [12.8, 12.8, 12.8, 12.7], "HSE06-D3(BJ)": [12.9, 12.9, 12.9, 12.8], "spread": [null, 0.3, 0.3, 0.2]}}, "log10_share_of_sites_taken_if_it_did_not_react": {"r²SCAN+rVV10": [-7.5, -7.5, -7.5, -7.5], "rev-vdW-DF2": [-7.8, -7.8, -7.8, -7.7], "optB88-vdW": [-7.6, -7.6, -7.6, -7.6], "HSE06-D3(BJ)": [-7.7, -7.7, -7.7, -7.7], "spread": [0.3, 0.3, 0.3, 0.2]}}, "reactions": [{"equation": "RuEt(CO)₂* + H₂ → RuH(CO)₂* + C₂H₆", "vibrations": "calculated", "over_its_transition_state_from_the_bound_molecule": {"log10_prefactor_per_second_at_250_C": 10.4, "arrhenius_activation_energy_eV_at_250_C": {"r²SCAN+rVV10": 1.07, "rev-vdW-DF2": 1.1, "optB88-vdW": 1.18, "HSE06-D3(BJ)": 1.05}, "log10_rate_constant_per_second": {"r²SCAN+rVV10": [-2.5, 0.0, 1.7, 2.8], "rev-vdW-DF2": [-2.7, -0.2, 1.5, 2.7], "optB88-vdW": [-3.8, -1.1, 0.8, 2.1], "HSE06-D3(BJ)": [-2.1, 0.3, 1.9, 3.0], "spread": [1.7, 1.4, 1.1, 0.9]}}, "log10_reverse_rate_constant_per_second": {"r²SCAN+rVV10": [0.3, 2.4, 3.8, 4.8], "rev-vdW-DF2": [3.3, 4.8, 5.8, 6.6], "optB88-vdW": [2.3, 4.0, 5.2, 6.1], "HSE06-D3(BJ)": [1.8, 3.6, 4.8, 5.7], "spread": [3.0, 2.4, 2.0, 1.8]}, "desorption_of_its_by_product": {"log10_prefactor_per_second_at_250_C": 14.2, "arrhenius_activation_energy_eV_at_250_C": {"r²SCAN+rVV10": 0.24, "rev-vdW-DF2": 0.17, "optB88-vdW": 0.27, "HSE06-D3(BJ)": 0.26}, "log10_rate_constant_per_second": {"r²SCAN+rVV10": [11.3, 11.9, 12.2, 12.4], "rev-vdW-DF2": [12.1, 12.5, 12.8, 12.9], "optB88-vdW": [10.9, 11.6, 12.0, 12.2], "HSE06-D3(BJ)": [11.0, 11.7, 12.0, 12.3], "spread": [1.2, 0.9, 0.8, 0.7]}}, "log10_chance_that_a_colliding_molecule_reacts_before_it_leaves": {"r²SCAN+rVV10": [-15.2, -12.7, -11.1, -9.8], "rev-vdW-DF2": [-15.8, -13.2, -11.5, -10.2], "optB88-vdW": [-16.6, -13.9, -12.0, -10.7], "HSE06-D3(BJ)": [-15.0, -12.6, -11.0, -9.8], "spread": [1.6, 1.3, 1.0, 0.9]}, "log10_rate_per_site_per_second": {"r²SCAN+rVV10": [-9.9, -7.5, -5.9, -4.7], "rev-vdW-DF2": [-10.5, -8.0, -6.3, -5.1], "optB88-vdW": [-11.3, -8.7, -6.8, -5.5], "HSE06-D3(BJ)": [-9.8, -7.4, -5.8, -4.6], "spread": [1.5, 1.3, 1.0, 0.9]}}]}, "run_times": ["r²SCAN+rVV10 relaxation, with the learned potential PET-MAD choosing the steps, 7 runs (125 to 133 atoms): 140 to 1,089 s each on 16 vCPUs (AMD EPYC, Intel Xeon).", "r²SCAN+rVV10 single point, with a search for lower electronic states, 10 runs (125 to 133 atoms): 211 to 1,252 s each on 16 vCPUs (AMD EPYC, Intel Xeon).", "r²SCAN+rVV10 relaxation of a molecule in the DFT code, with the learned potential PET-MAD choosing the steps, 2 runs (2 to 8 atoms): 13 to 28 s each on 8 vCPUs (AMD EPYC).", "r²SCAN+rVV10 single point of a molecule in the DFT code, with a search for lower electronic states, 2 runs (2 to 8 atoms): 18 to 44 s each on 8 vCPUs (AMD EPYC, Intel Xeon).", "search for the step's paths with the learned potential PET-MAD and D3(BJ) (133 atoms): 3,889 s on 16 vCPUs (AMD EPYC).", "first guesses at the step's saddles with the learned potential PET-MAD and D3(BJ) (133 atoms): 535 s on 16 vCPUs (AMD EPYC).", "searches for saddles and their ends with a learned potential, and not DFT, 3 runs (133 atoms): 28 to 377 s each on one shared H100.", "turning groups about their bonds, with no energies: 5 s on 4 vCPUs (AMD EPYC).", "checks of the proposed structures with the learned potential PET-MAD and D3(BJ) (133 atoms): 408 s on 8 vCPUs (Intel Xeon).", "r²SCAN+rVV10 search for saddles and their ends in the DFT code, with the learned potential PET-MAD choosing the steps (133 atoms): 1,351 s on 32 vCPUs (AMD EPYC).", "anneals by molecular dynamics, and relaxations with a learned potential, and not DFT (125 atoms): 68 s on one shared H100.", "rev-vdW-DF2 single point, with a search for lower electronic states, 2 runs (125 to 131 atoms): 86 to 280 s each on 16 vCPUs (AMD EPYC, Intel Xeon).", "optB88-vdW single point, with a search for lower electronic states, 2 runs (125 to 131 atoms): 86 to 215 s each on 16 vCPUs (AMD EPYC, Intel Xeon).", "HSE06-D3(BJ) single point, with a search for lower electronic states, 2 runs (125 to 131 atoms): 868 to 1,242 s each on 16 vCPUs (AMD EPYC, Intel Xeon).", "rev-vdW-DF2 single point of a molecule in the DFT code, with a search for lower electronic states, 2 runs (2 to 8 atoms): 10 to 32 s each on 8 vCPUs (AMD EPYC, Intel Xeon).", "optB88-vdW single point of a molecule in the DFT code, with a search for lower electronic states, 2 runs (2 to 8 atoms): 10 to 29 s each on 8 vCPUs (AMD EPYC, Intel Xeon).", "HSE06-D3(BJ) single point of a molecule in the DFT code, with a search for lower electronic states, 2 runs (2 to 8 atoms): 9 to 33 s each on 8 vCPUs (AMD EPYC, Intel Xeon).", "rev-vdW-DF2 single points on 4 structures in the DFT code, with a search for lower electronic states (133 atoms): 1,247 s on 16 vCPUs (Intel Xeon).", "optB88-vdW single points on 4 structures in the DFT code, with a search for lower electronic states (133 atoms): 850 s on 16 vCPUs (Intel Xeon).", "HSE06-D3(BJ) single points on 4 structures in the DFT code, with a search for lower electronic states (133 atoms): 8,304 s on 16 vCPUs (Intel Xeon).", "r²SCAN+rVV10 force constants by finite differences in the DFT code, 5 runs (125 to 133 atoms): 209 to 5,261 s each on 16 vCPUs (AMD EPYC, Intel Xeon).", "r²SCAN+rVV10 force constants by finite differences in the DFT code, 2 runs (2 to 8 atoms): 25 to 323 s each on 8 vCPUs (AMD EPYC, Intel Xeon)."]}